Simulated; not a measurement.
{"material": "ZrSi₂ on InGaAs₂(001)", "family": "semiconductors under one contact", "design": {"semiconductor": "InGaAs2", "face": "(001)", "contact": "ZrSi2"}, "name": "ZrSi₂ on InGaAs₂(001)", "semiconductor": "InGaAs2", "semiconductor_face": "(001)", "contact": "ZrSi2", "contact_structure": "C49", "contact_space_group": "Cmcm", "spin": "none, so any magnetic order is left out", "terminating_element": null, "segregated_element": null, "method": "Periodic cells of alternating semiconductor and contact, each with two interfaces and its own orientation of the contact, which takes the strain. The learned potential PET-MAD chose each cell's endings and arrangement. Our DFT code then relaxed all but the semiconductor's middle in r²SCAN (PAW, 480 eV). A barrier joins r²SCAN's Fermi level to the bulk's HSE06 band edges through the electrostatic potential in that middle, with spin–orbit coupling in the valence edge. It and the interface energy are means of the cell's two interfaces. The interface energy is against the bulk semiconductor and the strained contact, whose strain energy is the learned potential's, at the chemical potentials given, which are in the middle of any range that is left free, and against the pure element for any added atoms. That with no reservoir has each cell at the potentials that favour it least, of those that the two crystals allow with the difference between the two mixed elements held as given. A relaxation has settled once its forces are under 0.12 eV/Å and the next step promises under 0.03 eV, or once they are under 0.35 eV/Å and two steps have gained under 0.03 eV.", "check_against_measurements": {"summary": "The calculated electron barriers were compared with 84 published values, for cleanly laid metals and a few silicides on 16 semiconductors, and their difference between two semiconductors under one contact was 0.42 eV off (root mean square), or 0.38 eV without two partly finished cases. Diamond, SiC, GaN and ZnO were then set aside, as their barriers had been 0.6 to 1.2 eV off in separate checks of changing the contact, and on the other eleven it was 0.30 eV off, against 0.58 eV for predicting none, with barriers that were 0.16 eV too low on average, and nearly 0.4 eV on ZnS, ZnTe and CdTe. The difference between two contacts on one III–V crystal was worse than predicting none, and so was that between two nitrides or other such compounds on Si or Ge. On Ge, counting a later comparison, six of the seven contacts that were calculated under 0.35 eV measure 0.49 to 0.60. The ordered alloys, InAs, GaSb, AlSb, AlP, BP, BAs, BeTe, CdSe, the polar faces of CdS, compound contacts on any of these but Si and Ge, hole barriers, interface energies and the effect of changing the face are unchecked.", "properties": {"electron barrier": {"bar": "missed, with an error in a change of 0.42 eV, against a bar of 0.40 and 1.50 for predicting no change, once two partly finished cases are counted", "least_change_taken_as_resolved": "0.45 eV"}}, "failed": {"a barrier's change between two contacts on one III–V crystal": "an error in a change of 0.22 eV, against a bar of 0.40 and 0.17 for predicting no change", "a barrier's change between two nitrides or other such compounds on Si or Ge": "an error in a change of 0.36 eV, against a bar of 0.40 and 0.26 for predicting no change"}}, "notes": ["arsenic's chemical potential is against its layers as r²SCAN relaxed them, which lie much further apart than in grey arsenic", "every interface is clean and at 0 K; the search lets the outer 3 to 4 Å of each crystal mix, which for a reactive metal can take up most or all of the contact, as that may be only 11 Å thick", "the search is short and can miss the lowest arrangement, and the barriers have no image lowering or band bending", "the k-mesh is shifted to leave out the zone's centre, so states at a band's very edge aren't sampled; a negative barrier means that the Fermi level lies in the band, and its size is rough", "VASP supplied the band edges' small steps from the k-mesh to the true extrema, and the spin–orbit shift", "the two mixed elements' chemical potentials differ as the energies of formation of InAs and GaAs do, or as nearly as the contact allows", "InGaAs₂ is an ordered crystal, which stands for the alloy with equal parts"], "caution": "Some of these results are doubtful; see the notes after them.", "electron_barrier_eV": 0.15, "hole_barrier_eV": 0.37, "hse06_band_gap_eV": 0.52, "interface_energy_J_per_m2": -0.02, "interface_energy_with_no_reservoir_J_per_m2": 0.99, "values_are": "means over the cells", "cells_without_a_result": 0, "barrier_standard_error_eV": 0.14, "barrier_standard_error_is": "from the 0.14 eV by which such a contact's cells usually scatter", "chemical_potentials_against_the_elements_eV": {"In": -0.36, "Ga": -0.49, "As": -0.36, "Zr": -0.99, "Si": -0.5}, "cells": [{"contact_face": "(010)", "contact_strains_percent": [1.3, 0.8], "area_angstrom2": 69.0, "formula": "As37Ga16In16Si30Zr22", "electron_barrier_eV": 0.15, "hole_barrier_eV": 0.37, "interface_energy_J_per_m2": -0.02, "rough_electron_barriers_at_the_semiconductors_upper_and_lower_faces_from_the_field_in_its_middle_eV": [0.26, 0.05], "depth_of_the_deepest_atom_whose_bonding_differs_from_the_bulks_angstrom": 4.3, "k_mesh": [4, 4, 1], "largest_force_eV_per_angstrom": 0.111, "relaxation_settled": true, "thickest_mixed_layer_angstrom": 2.2, "contact_atoms": 52, "contact_atoms_over_3.6_angstrom_from_the_semiconductors": 23, "structure_from_the_learned_potential": {"lattice_angstrom": [[8.308, 0.0, 0.0], [0.0, 8.308, 0.0], [1.846, 2.736, 38.476]], "species": ["Si", "Si", "Si", "Si", "Si", "Si", "Si", "Si", "Si", "Si", "Zr", "Zr", "Zr", "Zr", "Zr", "As", "As", "As", "As", "As", "In", "In", "In", "In", "As", "As", "As", "As", "Ga", "Ga", "Ga", "Ga", "As", "As", "As", "As", "In", "In", "In", "In", "As", "As", "As", "As", "Ga", "Ga", "Ga", "Ga", "As", "As", "As", "As", "In", "In", "In", "In", "As", "As", "As", "As", "Ga", "Ga", "Ga", "Ga", "As", "As", "As", "As", "In", "In", "In", "In", "As", "As", "As", "As", "Zr", "Ga", "Zr", "Ga", "Ga", "As", "As", "As", "As", "Ga", "Zr", "Zr", "Zr", "Zr", "Zr", "Si", "Si", "Si", "Si", "Si", "Si", "Si", "Si", "Si", "Si", "Zr", "Zr", "Zr", "Zr", "Zr", "Si", "Si", "Si", "Si", "Si", "Si", "Si", "Si", "Si", "Si", "Zr", "Zr", "Zr", "Zr", "Zr"], "cartesian_positions_angstrom": [[2.09, 0.007, -15.519], [0.427, 3.337, -15.509], [3.753, 4.985, -15.51], [2.913, 2.51, -15.507], [6.245, 4.163, -15.505], [1.268, 5.816, -15.508], [4.592, 7.499, -15.502], [7.898, 0.827, -15.502], [5.407, 1.662, -15.496], [7.082, 6.66, -15.497], [1.247, 1.665, -13.39], [2.937, 6.657, -13.392], [4.576, 3.319, -13.373], [7.919, 5.003, -13.373], [6.248, 0.005, -13.31], [5.433, 5.788, -12.451], [7.058, 2.534, -12.453], [3.673, 0.826, -12.436], [0.513, 7.495, -12.429], [2.09, 4.163, -12.212], [2.27, 2.093, -10.322], [1.89, 6.224, -10.316], [6.354, 1.458, -10.149], [6.112, 6.866, -10.14], [0.149, 1.997, -8.682], [4.007, 6.322, -8.68], [4.275, 2.15, -8.655], [8.192, 6.169, -8.652], [0.051, -0.049, -7.279], [8.304, 4.088, -7.305], [4.11, 0.06, -7.278], [4.16, 4.229, -7.305], [6.235, 8.308, -5.947], [6.232, 4.154, -5.934], [2.081, 0.0, -5.886], [2.079, 4.154, -5.935], [6.231, 6.231, -4.323], [6.231, 2.077, -4.323], [2.077, 6.231, -4.323], [2.077, 2.077, -4.323], [0.0, 6.231, -2.726], [8.308, 2.077, -2.726], [4.154, 6.231, -2.726], [4.154, 2.077, -2.726], [0.0, 0.0, -1.363], [8.308, 4.154, -1.363], [4.154, 0.0, -1.363], [4.154, 4.154, -1.363], [6.231, 8.308, 0.0], [6.231, 4.154, 0.0], [2.077, 0.0, 0.0], [2.077, 4.154, 0.0], [6.231, 6.231, 1.597], [6.231, 2.077, 1.597], [2.077, 6.231, 1.597], [2.077, 2.077, 1.597], [0.0, 6.231, 3.195], [8.308, 2.077, 3.195], [4.154, 6.231, 3.195], [4.154, 2.077, 3.195], [0.0, 0.0, 4.557], [8.308, 4.154, 4.557], [4.154, 0.0, 4.557], [4.154, 4.154, 4.557], [6.212, 8.371, 5.988], [6.216, 4.198, 5.931], [2.089, -0.03, 5.905], [2.092, 4.124, 5.907], [2.453, 2.038, 7.473], [6.06, 6.261, 7.546], [2.168, 6.203, 7.512], [5.993, 2.189, 7.588], [0.102, 2.272, 8.889], [8.296, 6.266, 9.157], [4.14, 5.809, 9.266], [5.064, 1.982, 10.213], [7.327, 0.324, 10.39], [4.163, 7.968, 10.38], [2.268, 1.963, 10.512], [0.403, 4.215, 10.547], [1.639, 7.516, 10.703], [5.634, 7.746, 12.445], [0.596, 1.056, 12.459], [7.165, 4.408, 12.468], [2.265, 6.031, 12.545], [3.959, 2.765, 12.656], [1.35, 3.623, 13.367], [6.451, 1.929, 13.445], [4.793, 5.299, 13.472], [3.114, 0.179, 13.469], [8.089, 6.856, 13.49], [2.272, 1.923, 15.524], [3.101, 4.395, 15.536], [4.766, 1.088, 15.555], [5.595, 3.58, 15.564], [8.091, 2.734, 15.574], [7.259, 0.25, 15.576], [0.613, 5.225, 15.586], [1.435, 7.722, 15.587], [3.942, 6.902, 15.596], [6.425, 6.066, 15.6], [7.26, 4.398, 17.727], [2.275, 6.059, 17.721], [0.614, 1.083, 17.717], [5.601, 7.73, 17.73], [3.93, 2.742, 17.699], [8.091, 6.895, 18.5], [3.104, 0.251, 18.494], [1.444, 3.571, 18.502], [6.426, 1.912, 18.498], [4.767, 5.231, 18.499], [6.429, 6.068, 20.043], [1.443, 7.73, 20.04], [8.09, 2.743, 20.043], [4.765, 1.086, 20.04], [3.105, 4.404, 20.044], [7.261, 0.254, 20.83], [2.273, 1.912, 20.824], [0.611, 5.235, 20.83], [5.599, 3.576, 20.824], [3.936, 6.899, 20.817]]}, "structure_relaxed_in_r2scan": {"lattice_angstrom": [[8.308, 0.0, 0.0], [0.0, 8.308, 0.0], [1.855, 2.738, 38.508]], "species": ["Si", "Si", "Si", "Si", "Si", "Si", "Si", "Si", "Si", "Si", "Zr", "Zr", "Zr", "Zr", "Zr", "As", "As", "As", "As", "As", "In", "In", "In", "In", "As", "As", "As", "As", "Ga", "Ga", "Ga", "Ga", "As", "As", "As", "As", "In", "In", "In", "In", "As", "As", "As", "As", "Ga", "Ga", "Ga", "Ga", "As", "As", "As", "As", "In", "In", "In", "In", "As", "As", "As", "As", "Ga", "Ga", "Ga", "Ga", "As", "As", "As", "As", "In", "In", "In", "In", "As", "As", "As", "As", "Zr", "Ga", "Zr", "Ga", "Ga", "As", "As", "As", "As", "Ga", "Zr", "Zr", "Zr", "Zr", "Zr", "Si", "Si", "Si", "Si", "Si", "Si", "Si", "Si", "Si", "Si", "Zr", "Zr", "Zr", "Zr", "Zr", "Si", "Si", "Si", "Si", "Si", "Si", "Si", "Si", "Si", "Si", "Zr", "Zr", "Zr", "Zr", "Zr"], "cartesian_positions_angstrom": [[2.092, 0.008, -15.528], [0.429, 3.338, -15.521], [3.754, 4.985, -15.521], [2.912, 2.51, -15.518], [6.246, 4.162, -15.519], [1.272, 5.813, -15.518], [4.596, 7.494, -15.509], [7.895, 0.829, -15.508], [5.412, 1.67, -15.507], [7.079, 6.654, -15.507], [1.242, 1.65, -13.41], [2.942, 6.673, -13.411], [4.581, 3.336, -13.383], [7.91, 4.988, -13.383], [6.246, 0.008, -13.322], [5.452, 5.802, -12.466], [7.039, 2.522, -12.466], [3.659, 0.859, -12.43], [0.525, 7.464, -12.429], [2.09, 4.161, -12.2], [2.293, 2.115, -10.317], [1.872, 6.202, -10.316], [6.362, 1.454, -10.167], [6.112, 6.865, -10.164], [0.156, 1.992, -8.68], [4.007, 6.324, -8.681], [4.289, 2.151, -8.645], [8.184, 6.164, -8.644], [0.058, -0.051, -7.278], [8.306, 4.083, -7.306], [4.104, 0.058, -7.278], [4.162, 4.232, -7.308], [6.234, 8.309, -5.951], [6.233, 4.155, -5.93], [2.081, 0.001, -5.878], [2.08, 4.155, -5.935], [6.231, 6.231, -4.323], [6.231, 2.077, -4.323], [2.077, 6.231, -4.323], [2.077, 2.077, -4.323], [0.0, 6.231, -2.726], [8.308, 2.077, -2.726], [4.154, 6.231, -2.726], [4.154, 2.077, -2.726], [0.0, 0.0, -1.363], [8.308, 4.154, -1.363], [4.154, 0.0, -1.363], [4.154, 4.154, -1.363], [6.231, 8.308, 0.0], [6.231, 4.154, 0.0], [2.077, 0.0, 0.0], [2.077, 4.154, 0.0], [6.231, 6.231, 1.597], [6.231, 2.077, 1.597], [2.077, 6.231, 1.597], [2.077, 2.077, 1.597], [0.0, 6.231, 3.195], [8.308, 2.077, 3.195], [4.154, 6.231, 3.195], [4.154, 2.077, 3.195], [0.0, 0.0, 4.557], [8.308, 4.154, 4.557], [4.154, 0.0, 4.557], [4.154, 4.154, 4.557], [6.201, 8.343, 5.987], [6.204, 4.17, 5.918], [2.077, -0.025, 5.897], [2.086, 4.117, 5.908], [2.475, 2.023, 7.498], [6.039, 6.215, 7.55], [2.136, 6.208, 7.51], [6.029, 2.16, 7.603], [0.118, 2.307, 8.922], [8.244, 6.276, 9.096], [4.09, 5.842, 9.266], [5.146, 2.009, 10.17], [7.42, 0.289, 10.407], [4.198, 8.026, 10.368], [2.274, 1.982, 10.505], [0.387, 4.289, 10.532], [1.706, 7.55, 10.729], [5.674, 7.739, 12.415], [0.649, 1.08, 12.47], [7.188, 4.399, 12.462], [2.271, 6.053, 12.552], [3.975, 2.757, 12.63], [1.384, 3.645, 13.39], [6.478, 1.926, 13.44], [4.816, 5.293, 13.47], [3.148, 0.187, 13.466], [8.109, 6.853, 13.476], [2.295, 1.92, 15.537], [3.124, 4.407, 15.548], [4.788, 1.101, 15.553], [5.607, 3.576, 15.557], [8.108, 2.744, 15.575], [7.279, 0.239, 15.576], [0.631, 5.232, 15.59], [1.454, 7.73, 15.592], [3.965, 6.904, 15.589], [6.441, 6.077, 15.591], [7.277, 4.402, 17.73], [2.287, 6.068, 17.727], [0.624, 1.089, 17.721], [5.61, 7.732, 17.737], [3.947, 2.748, 17.71], [8.102, 6.901, 18.511], [3.115, 0.26, 18.508], [1.459, 3.574, 18.515], [6.437, 1.916, 18.508], [4.782, 5.234, 18.509], [6.442, 6.068, 20.05], [1.455, 7.732, 20.048], [8.1, 2.745, 20.047], [4.775, 1.088, 20.052], [3.119, 4.405, 20.054], [7.271, 0.255, 20.84], [2.278, 1.916, 20.843], [0.622, 5.236, 20.841], [5.616, 3.576, 20.843], [3.947, 6.901, 20.83]]}}], "notes_on_the_results": {"notes": ["in cell 1 the two interfaces together are rich in the semiconductor's anions, as the search could choose among a face's endings and add atoms; a real contact with fewer to draw on could have another barrier", "at electron barriers under 0.17 eV the Fermi level is inside r²SCAN's own conduction band, whose electrons may hold the barrier up", "in its cell the two crystals have mixed, so the interface isn't abrupt: the barrier there is that of the mixed layer found, and not of the contact's own crystal and face, and the interface energy includes the heat of that reaction, as far as this thin cell and short search let it go", "the search could add or remove atoms at the chemical potentials given, as if from a reservoir, and the interface energy includes what that gained; had the two crystals been their only source, with pure elements left over or the alloy's proportions shifted, the same cells would give 0.99 J/m², or less if those elements reacted in turn", "along (001) this ordered alloy is a stack of pure planes, and the search tried only three of each face's four endings, so which parent compound's layer meets the contact, and a surplus of up to a plane, may come from that limit or from only a slight preference", "the calculated gap is 0.2 to 0.4 eV narrower than the measured one"]}, "run_times": ["structure search with the learned potential PET-MAD (121 atoms): 428 s on 16 vCPUs (Intel Xeon).", "r²SCAN relaxation in our DFT code (121 atoms): 88 s on 16 vCPUs (AMD EPYC).", "r²SCAN single point in our DFT code (121 atoms): 1,049 s on 16 vCPUs (Intel Xeon)."]}